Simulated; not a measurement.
{"formula": "RuSb2", "space_group": "Pnnm", "property": "relaxed structure and ground state", "method": {"name": "SCAN", "program": "VASP 6.6.1", "in_general": "The crystal is relaxed with density functional theory in VASP, a plane-wave PAW code, using SCAN, a meta-GGA functional, with spin. DFT starts from a learned potential's guess (PET-MAD or PET-OMat) where that lies near the starting structure, and from the starting structure too where the guess goes far. A few collinear magnetic orders are tried wherever a moment survives, and the relaxation keeps the starting symmetry unless such an order lowers it. All this is at 0 K, for perfectly ordered crystals, without zero-point energy, spin–orbit coupling, a Hubbard U or long-range dispersion forces. VASP gives the energies, forces and stresses, and our own optimiser moves the atoms and the cell, with the stress corrected for the finite cutoff."}, "structure": {"cell": {"a": 5.943, "b": 6.674, "c": 3.203}, "sites": [["Ru", "2a", 0, 0, 0], ["Sb", "4g", 0.1836, 0.3576, 0]], "relaxed_in": "SCAN", "starting_structure": "a measured one from the Crystallography Open Database", "before_relaxation": {"space_group": "Pnnm", "cell": {"a": 5.951, "b": 6.674, "c": 3.179}, "sites": [["Ru", "2a", 0, 0, 0], ["Sb", "4g", 0.1812, 0.359, 0]]}}, "values": {"volume_Å3_per_atom": 21.18, "density_g_per_cm3": 9.01, "formation_energy_eV_per_atom": -0.302, "band_gap_eV": 0.0, "magnetic_order": "none"}, "measured": ["Measured at an unlisted temperature: a = 5.951 Å, b = 6.674 Å and c = 3.179 Å (Acta Chemica Scandinavica A 31, 253, 1977; COD 9009915). The relaxed volume is 0.6% larger. In the measured cell, the relaxed fractional coordinates put every atom within 0.02 Å of its measured place."], "notes_on_the_results": {"notes": ["Relaxed RuSb₂: space group Pnnm, 6 atoms in the primitive cell, 21.18 Å³ per atom, 9.01 g/cm³", "Neighbours: Ru has 6 Sb (2 at 2.62 and 4 at 2.65 Å) and 2 Ru at 3.20 Å. Sb has 3 Ru (1 at 2.62 and 2 at 2.65 Å) and 3 Sb (1 at 2.89 and 2 at 3.20 Å).", "Formation energy: −0.302 eV per atom, from hcp Ru (space group P6_3/mmc) and rhombohedral Sb (space group R-3m).", "Magnetism: no moments survive from a start with parallel spins.", "Band gap (SCAN): none, or under 0.05 eV, as the valence and conduction bands touch or nearly do. The density of states at the Fermi level, averaged over about 0.1 eV, is 0.02 per eV per atom."]}, "run_times": {"this_calculation": ["VASP, SCAN single point, 3 runs (6 atoms): from 2.2 min (40 k-points, spin-polarised, light settings) to 4.0 min (192 k-points) on 4 vCPUs (AMD EPYC), summing to 10 min.", "The learned potential PET-OMat, finite-difference Hessian to precondition DFT's relaxation (6 atoms): 8 s on 4 vCPUs (AMD EPYC).", "VASP, SCAN relaxation (6 atoms, 72 k-points, 4 steps): 7.4 min on 4 vCPUs (AMD EPYC).", "VASP, SCAN single point with band energies (6 atoms, 168 k-points, bands at 717 k-points): 13 min on 16 vCPUs (Intel Xeon).", "Together these used 4.7 vCPU-hours."]}}